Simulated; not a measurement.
{"formula": "Sr3CaIr2O9", "space_group": "P2_1/c", "property": "lattice thermal conductivity", "of": {"temperature_K": 600}, "method": {"name": "the phonons' Boltzmann equation with three-phonon, four-phonon and isotope scattering but none by electrons or spins, and wave-like tunnelling between branches, on forces from r²SCAN", "program": "The DFT code, phono3py 4.13 and FourPhonon 1.3, with our own scripts for the force constants", "known_error": "In our test on six metals, against the lattice's part in published calculations that have the electrons' scattering, three came within 15% and three were about 2 to 4 times too high, and four carbides and nitrides that we checked for their high values were 4 to 9 times too high."}, "notes": ["The conductivity is a mean over directions, for the perfect lattice as it is at 0 K, whether or not that survives to this temperature.", "The force constants were fitted to the forces in 70 randomly displaced supercells, without the long-range forces of Born charges, which need a gap.", "The forces are those of the ferromagnetic state that was calculated, at 0 K. Heat that the spins carry is left out, and so is their scattering of phonons. That scattering would lower the lattice's part, above all where the spins are disordered.", "In r²SCAN the crystal has no gap, or one of under 0.1 eV. Heat that electrons carry, which is most of a good metal's, is left out, and so is their scattering of phonons. In our test, InAs, InSb and black phosphorus, whose calculated gaps are under 0.1 eV, came within 13% of their measured conductivities. Cu, TiC and θ-TaN came within 15% of the lattice's part in published calculations that have that scattering, but W was 4 times as high. Al was about 2 to 3.5 times as high as published even without it. TiN, HfN, TaC and NbC, which were checked for their high values, were 4 to 9 times as high as published lattice parts.", "The strongest bonds set the cubic forces' share, which says little of a loosely held atom.", "The carriers' medians are weighted by the heat that each mode carries, and that of the free path needn't be the product of the other two. These medians follow whichever modes still carry the heat, so more scattering can raise them.", "Branches are counted from the lowest at each wavevector.", "The phonons' mesh has 63 wavevectors, and a listed mode's share of the heat is that of all its equivalent wavevectors together. The modes nearest Γ also stand for the longer waves that the mesh misses, so their shares, and those of the lowest frequencies, depend on the mesh.", "Tunnelling between branches is in the conductivity, and is left out of the shares of the heat and of the medians.", "An element's sites are numbered in the order in which the structure lists them.", "The heat capacity and the diffusivity too are the vibrations' alone.", "The supercells' electrons are smeared by 0.2 eV, which weakens any anomaly that comes from the Fermi surface.", "Wavevectors q are in the reciprocal axes of the conventional cell.", "The values leave out spin–orbit coupling.", "The remaining notes are on the crystal's structure and ground state.", "Without a U, r²SCAN can turn an insulating oxide or halide with moments into a metal.", "The magnetic orders were compared without spin–orbit coupling, which is strong on Ir, and can change which is lowest.", "r²SCAN can give a metal moments that are too large, or that the real one lacks, and can choose the wrong order."], "caution": "Some of these results are doubtful; see the notes after them.", "values": {"conductivity_W_per_m_K": 1.6, "conductivity_by_axis_W_per_m_K": {"a": 1.5, "b": 1.6, "c": 1.6}, "isotopically_pure_conductivity_W_per_m_K": 1.6, "conductivity_in_100_nm_grains_W_per_m_K": 1.4, "conductivity_by_axis_within_one_100_nm_grain_W_per_m_K": {"a": 1.3, "b": 1.4, "c": 1.5}, "frequency_below_which_heat_is_carried_in_100_nm_grains_cm-1": {"50%": 49, "90%": 115}, "percent_of_heat_by_the_lowest_three_branches_in_100_nm_grains": 60, "lattice_thermal_diffusivity_mm2_per_s": 0.54, "isochoric_heat_capacity_MJ_per_m3_K": 2.96, "heat_carriers": {"median_free_path_nm": 16, "median_speed_km_per_s": 2.9, "median_lifetime_ps": 4.9, "percent_of_heat_capacity_that_carries_half_the_heat": 0.37}, "frequency_below_which_heat_is_carried_cm-1": {"50%": 47, "90%": 92}, "percent_of_heat_by_frequency_cm-1": {"0 to 40": 30, "40 to 60": 34, "60 to 80": 25, "80 to 100": 3, "100 to 120": 1, "120 to 140": 2, "140 to 160": 1, "over 160": 5}, "percent_of_heat_by_branch": {"1": 24, "2": 22, "3": 17, "4": 9, "5": 7, "6": 2, "7 to 180": 19}, "modes_that_carry_the_most_heat": [{"branch": 3, "at": "q = (1/3, 0, 0)", "equivalent_wavevectors": 2, "frequency_cm-1": 43, "speed_km_per_s": 4.9, "lifetime_ps": 9.7, "percent_of_heat": 6.0}, {"branch": 3, "at": "q = (0, 1/7, 0)", "equivalent_wavevectors": 2, "frequency_cm-1": 45, "speed_km_per_s": 4.9, "lifetime_ps": 9.6, "percent_of_heat": 5.9}, {"branch": 4, "at": "q = (0, 0, 1/3)", "equivalent_wavevectors": 2, "frequency_cm-1": 64, "speed_km_per_s": 4.8, "lifetime_ps": 5.4, "percent_of_heat": 5.0}, {"branch": 5, "at": "q = (1/3, 1/7, 0)", "equivalent_wavevectors": 4, "frequency_cm-1": 64, "speed_km_per_s": 4.6, "lifetime_ps": 4.5, "percent_of_heat": 4.4}, {"branch": 1, "at": "q = (1/3, 1/7, 0)", "equivalent_wavevectors": 4, "frequency_cm-1": 29, "speed_km_per_s": 2.6, "lifetime_ps": 11, "percent_of_heat": 3.2}, {"branch": 2, "at": "q = (1/3, 0, 0)", "equivalent_wavevectors": 2, "frequency_cm-1": 26, "speed_km_per_s": 3.2, "lifetime_ps": 11, "percent_of_heat": 3.0}, {"branch": 1, "at": "q = (0, 1/7, 0)", "equivalent_wavevectors": 2, "frequency_cm-1": 25, "speed_km_per_s": 2.9, "lifetime_ps": 14, "percent_of_heat": 3.0}, {"branch": 2, "at": "q = (1/3, 1/7, 0)", "equivalent_wavevectors": 4, "frequency_cm-1": 36, "speed_km_per_s": 3.0, "lifetime_ps": 6.9, "percent_of_heat": 2.9}], "heat_capacity_weighted_anharmonic_linewidth_percent_of_frequency": 5.6, "cubic_forces_at_classical_thermal_displacements_percent_of_harmonic": 22, "four_phonon_percent_of_heat_carrying_phonons_scattering": 14, "tunnelling_percent_of_conductivity": 34}, "structure": {"cell": {"a": 13.998, "b": 5.72, "c": 9.877, "beta": 89.95}, "sites": [["Sr", "4e", 0.0789, 0.034, 0.6686], ["Sr", "4e", 0.2521, 0.5342, 0.496], ["Sr", "4e", 0.4168, 0.0318, 0.3339], ["Ca", "2a", 0, 0, 0], ["Ca", "2b", 0.5, 0, 0], ["Ir", "4e", 0.1717, 0.5013, 0.8315], ["Ir", "4e", 0.3276, 0.0024, 0.665], ["O", "4e", 0.0712, 0.1971, 0.3986], ["O", "4e", 0.0947, 0.7308, 0.3744], ["O", "4e", 0.1147, 0.0125, 0.1559], ["O", "4e", 0.2255, 0.512, 0.0221], ["O", "4e", 0.2497, 0.2158, 0.7852], ["O", "4e", 0.2749, 0.7148, 0.7605], ["O", "4e", 0.3832, 0.2321, 0.0774], ["O", "4e", 0.4056, 0.6983, 0.0548], ["O", "4e", 0.4272, 0.0117, 0.799]], "relaxed_in": "r²SCAN", "starting_structure": "a measured one from the Crystallography Open Database"}, "ground_state": {"method": "r²SCAN", "program": "dft", "energy_above_hull_meV_per_atom": 6, "magnetic_order": "ferromagnetic", "kind_of_order_is_decided_in_this_method": false}, "notes_on_the_results": {"notes": ["The conductivity would be 12% higher without four-phonon scattering, and unchanged in the relaxation-time approximation.", "Our own correction for the longest sound waves, which phono3py's mesh samples poorly, gives 16% of the conductivity.", "The grains' walls are taken to scatter every phonon. The conductivity in grains includes 0.54 W/(m K) of tunnelling, which was calculated again with the walls' scattering added to the modes' widths. The values by axis within one grain include tunnelling.", "Tunnelling isn't calculated again for the mean values without four-phonon scattering and with one isotope of each element, but is held at 0.54 W/(m K).", "By the fitted force constants, the lowest optical mode at Γ is 63 cm⁻¹, moving the atoms mostly along c, with 46% of its kinetic energy on Ir (26% on Ir1 and 19% on Ir2), 39% on Sr (25% on Sr2) and 16% on O; and the lowest mode of the waves that double the cell, at q = (1/2, 0, 0), is 35 cm⁻¹, moving the atoms mostly along c, with 42% of its kinetic energy on Ir (31% on Ir2 and 12% on Ir1), 35% on Sr (21% on Sr3 and 12% on Sr2) and 18% on O. Under 40 cm⁻¹ the fit can be off by tens of cm⁻¹, and can hide a weak instability. A mode can be low because its atoms are heavy, so these shares needn't show which atom is held most loosely.", "At 600 K its phonons are strongly damped. Heat then also shifts their frequencies, which is left out, and can change the value by a third or more.", "A separate calculation of its harmonic spectrum, by frozen waves, found no imaginary mode at its own wavevectors.", "The remaining notes are on the crystal's structure and ground state.", "The magnetic order is undecided, since the lowest states are too close to rank with confidence.", "By the formula's charges, its Ir has four 5d electrons, and in an octahedron spin–orbit coupling usually leaves such an ion with no moment (J = 0). So the real crystal may well have no moments on Ir, and no order of them. In our tests K₂OsBr₆ and Ba₂YIrO₆ kept their moments even with the coupling, though both are really non-magnetic (Warzanowski et al., doi:10.1103/PhysRevB.108.125120, 2023; and Hammerath et al., arXiv:1707.06027, 2017)."]}, "run_times": {"this_property": ["Drawing of randomly displaced supercells: 9 s on 4 vCPUs (Intel Xeon).", "r²SCAN single point, 59 runs (spin-polarised): from 2.2 min (180 atoms, 10 k-points) to 28 min (240 atoms, 12 k-points) on 16 vCPUs, summing to 8.9 h.", "r²SCAN single point, 15 runs (spin-polarised): from 3.3 min (180 atoms, 3×3×3 k-mesh) to 13 min (300 atoms, 12 k-points) on 32 vCPUs, summing to 1.9 h.", "phono3py and FourPhonon, phonon Boltzmann transport with three-phonon scattering and randomly sampled four-phonon processes, after a fit of force constants to given forces (60 atoms, 63 three-phonon q-points): 30 min on 32 vCPUs (AMD EPYC).", "Together these used 220 vCPU-hours."]}}